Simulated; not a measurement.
{"formula": "ScAu", "space_group": "P2_1/m", "property": "plasma frequency and Fermi velocity", "method": {"name": "r²SCAN", "program": "The DFT code and BoltzTraP2 26.3.1", "known_error": "In our tests on 28 metals, its plasma frequencies missed the measured ones by 13% in the median and were mostly too high, most of all in the magnets Fe and FeSn, at 1.7 and 2.6 times the measured."}, "notes": ["BoltzTraP2 interpolated the bands from 730 irreducible k-points. The sums over the Fermi surface are at 300 K, without spin–orbit coupling. The plasma frequency is Drude's, unscreened. All electrons are taken to have one mean free path λ, which isn't calculated. Correlations that make electrons heavier are left out."], "structure": {"cell": {"a": 3.39, "b": 4.503, "c": 5.355, "beta": 103.16}, "sites": [["Sc", "2e", 0.1158, 0.25, 0.2819], ["Au", "2e", 0.4219, 0.25, 0.8205]], "relaxed_in": "r²SCAN", "starting_structure": "a calculated one from the Alexandria database"}, "values": {"plasma_frequency_eV": 3.93, "rms_fermi_velocity_1e5_m_per_s": 4.09, "resistivity_times_mean_free_path_1e-16_ohm_m2": 14.3, "lowest_plasma_frequency_eV": 3.17, "highest_plasma_frequency_eV": 4.69, "resistivity_times_mean_free_path_along_best_axis_1e-16_ohm_m2": 11.5, "resistivity_times_mean_free_path_along_worst_axis_1e-16_ohm_m2": 18.7}, "ground_state": {"method": "r²SCAN", "program": "dft", "energy_above_hull_meV_per_atom": 0, "magnetic_order": "none"}, "notes_on_the_results": {"notes": ["The plasma frequency is 4.69 eV at 6° from the normal to the bc plane, 3.79 along b and 3.17 at 6° from c, with a root mean square of 3.93. On their own k-mesh, these sums have 0.70 states per eV and atom at the Fermi level.", "The resistivity times λ is 11.5 × 10⁻¹⁶ Ω m² at 5° from the normal to the bc plane, 14.5 along b and 18.7 at 5° from c, with a harmonic mean of 14.3."]}, "run_times": {"this_property": ["r²SCAN single point with band energies, 2 runs (4 atoms, 588 k-points): 15 s (bands at 258 k-points) and 16 s (bands at 320 k-points) on 4 vCPUs (AMD EPYC).", "r²SCAN single point with band energies (4 atoms, 588 k-points, bands at 730 k-points): 9 s on 16 vCPUs (AMD EPYC).", "BoltzTraP2, band interpolation and Boltzmann transport, 2 runs (4 atoms, 4 bands): 4 s (258 irreducible k-points) and 5 s (730 irreducible k-points) on 4 vCPUs (Intel Xeon).", "Together these used 5.1 vCPU-minutes."]}}